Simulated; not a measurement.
{"formula": "BaCaMgAsP", "space_group": "Cmc2_1", "property": "point defect", "of": {"defect": "As vacancy"}, "method": {"name": "DD-RSH-CAM supercell at one k-point, with the atoms held where r²SCAN+rVV10 left them after a search in PBEsol, and corrected for its size", "program": "VASP 6.6.1, with our DFT code for the band gap and the permittivities, and pydefect 0.10.1 for the correction", "known_error": "Seven anion vacancies' levels were 0.2 eV from measured ones on average."}, "notes": ["Charges from +3 to +1 were calculated, in a supercell of 50 atoms whose images lie 11.3 Å apart. There, at one mean-value k-point, away from Γ, VASP relaxed six defect structures with PBEsol, and then, with r²SCAN+rVV10, the best at each charge that the defect held. A relaxation stops, often at its first step in the second functional, once it is predicted to gain under 4 meV more in the first or 8 meV in the second, and that gain is counted. One that runs out of steps may have up to 50 meV left. The size correction (after Kumagai and Oba) uses a static permittivity of 14.7 to 17.4 by axis.", "A shallow level's depth isn't the hybrid's own, since the model takes its mass and permittivity from the study in r²SCAN."], "caution": "Some of these results are doubtful; see the notes after them.", "structure": {"cell": {"a": 4.394, "b": 17.381, "c": 7.118}, "sites": [["Ba", "4a", 0, 0.2018, 0], ["Ca", "4a", 0, 0.0287, 0.309], ["Mg", "4a", 0, 0.4066, 0.1412], ["As", "4a", 0, 0.4443, 0.5171], ["P", "4a", 0, 0.1613, 0.5511]], "relaxed_in": "r²SCAN+rVV10", "starting_structure": "a calculated one from the Open Quantum Materials Database"}, "values": {"host_band_gap_eV": 1.46, "stable_charges": [3, 2, 1, 0], "further_charges_may_be_stable": true, "transition_levels": [{"charges": "+3/+2", "above_valence_band_eV": 0.01, "below_conduction_band_eV": 1.46}, {"charges": "+2/+1", "above_valence_band_eV": 0.59, "below_conduction_band_eV": 0.88}, {"charges": "+1/0", "above_valence_band_eV": 1.45, "below_conduction_band_eV": 0.02, "kind": "shallow donor"}]}, "ground_state": {"method": "r²SCAN+rVV10", "program": "our DFT code", "energy_above_hull_meV_per_atom": 4, "magnetic_order": "none"}, "notes_on_the_results": {"notes": ["VASP then ran DD-RSH-CAM on three of the defect's structures and on the perfect cell, with the atoms held. Those are the states that were stable in r²SCAN or might become so, and the hybrid hasn't tested any other charge. The valence-band top is the perfect cell's highest level, moved by r²SCAN's step from its k-point to the true top, and the gap of 1.5 eV is DD-RSH-CAM's by our DFT code. DD-RSH-CAM's share of exact exchange falls from 100% at short range to 13% at long range, which is the inverse of the crystal's electronic permittivity, and is half way between at 0.4 Å.", "As the Fermi level rises through the gap, the defect's charge goes from +3 to +2, then +1, then 0. (+3/+2) lies 0.01 eV above the valence-band top and 1.46 eV below the conduction-band bottom. (+2/+1) lies 0.59 eV above the valence-band top and 0.88 eV below the conduction-band bottom. (+1/0) is shallow: no supercell had that charge, and a hydrogen-like model with a calculated band mass of 0.36 free-electron masses binds it by roughly 0.019 eV. No negative state was found to be stable in the gap.", "Counting from the valence-band top, the study from r²SCAN+rVV10's energies, in HSE06's gap of 1.3 eV, has (+2/+1) at 0.49 eV; (+1/0) shallow, about 0.019 eV from the conduction-band bottom by a hydrogen-like model. That puts (+2/+1) 0.83 eV below HSE06's conduction-band bottom.", "At a charge of +3, its 2 nearest Mg (at first 2.75 Å away) move by 0.3 to 0.5 Å outwards, and its 4 nearest Ca (at first 3.03 to 3.06 Å away) move about 0.15 Å outwards. At a charge of +2, with one unpaired electron, its 2 nearest Mg (at first 2.75 Å away) move about 0.2 Å outwards, and its 4 nearest Ca (at first 3.03 to 3.06 Å away) move about 0.1 Å outwards. At a charge of +1, its 2 nearest Mg (at first 2.75 Å away) move by under 0.05 Å on average, and its 4 nearest Ca (at first 3.03 to 3.06 Å away) move about 0.05 Å outwards.", "No run was made at a charge of 0, so a deeper state there isn't ruled out. No run was made at a negative charge, since the search stops where PBEsol shows no level of the defect's own for more electrons, so such a state isn't ruled out. That near the valence-band top, and at so high a charge, (+3/+2) may not lie in the gap at all, given the error of the correction for the cell's size. No search was made for a distortion that traps its electron on the host's atoms, and one so light is taken to stay free.", "The remaining notes are on the crystal's structure and ground state.", "At its size, the gap in r²SCAN+rVV10 is typically 20 to 40% too narrow, by our tests, and can be under half the real one."]}, "run_times": {"this_property": ["Our DFT code, r²SCAN DFPT permittivity and Born charges with their ground state (10 atoms, 120 k-points, further k-points of its own for the field's response): 30 s on 16 vCPUs (AMD EPYC).", "Our DFT code, RPA@r²SCAN dielectric matrix at one q-point with its ground state (10 atoms, 4 k-points, 1,134 empty bands, 150 eV screening cutoff): 48 s on 16 vCPUs (Intel Xeon).", "Our DFT code, DD-RSH-CAM single point (10 atoms, 48 k-points): 71 s on 16 vCPUs (Intel Xeon).", "Our DFT code, DD-RSH-CAM's screened stand-in single point with band energies (10 atoms, 48 k-points, bands at 3 k-points): 1.8 min on 16 vCPUs (Intel Xeon).", "Our DFT code, r²SCAN single point, 2 runs (10 atoms): 15 s (40 k-points) and 27 s (162 k-points) on 4 vCPUs (AMD EPYC).", "Our DFT code, r²SCAN single point with band energies, 2 runs (10 atoms, 40 k-points): 12 s (bands at 8 k-points) and 29 s (bands at 63 k-points) on 4 vCPUs (AMD EPYC).", "Our DFT code, HSE06 single point with band energies (10 atoms, 48 k-points, bands at 2 k-points): 2.2 min on 16 vCPUs (Intel Xeon).", "Our DFT code, r²SCAN single point with band energies (10 atoms, 80 k-points, bands at 4 k-points): 15 s on 4 vCPUs (Intel Xeon).", "Our DFT code, r²SCAN DFPT Γ-point phonons, permittivity and Born charges with their ground state (10 atoms, 120 k-points, further k-points of its own for the field's response): 2.9 min on 16 vCPUs (Intel Xeon).", "pydefect, finite-size charge corrections, 12 runs: 2 to 3 s each on 4 vCPUs, summing to 30 s.", "Its runs, timed or not, include those on the perfect crystal, and the semilocal search for the defect's structures."]}}